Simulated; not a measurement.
{"formula": "C6H16N4O6", "space_group": "P2_1/c", "property": "refractive index and optical absorption", "method": {"name": "r²SCAN+rVV10 by independent particles, moved to HSE06's gap, without excitons, local fields, phonons or spin–orbit coupling", "program": "dft", "known_error": "In our tests on three crystals of molecules or rare-gas atoms the refractive index was 6 to 9% too high, partly because their relaxed cells are denser than the measured ones."}, "notes": ["Local fields, which are strong in a molecule or a molecular ion, would lower the index most along its bonds, and can halve the birefringence, though they hardly changed a carbonate's.", "The nitrate ion also absorbs light near 4.1 eV, by an excitation within the ion, which a band gap leaves out (in water at 303 nm: Holliman et al., 2017, Sci. Rep. 7, 11105).", "The onsets rest on HSE06's gap, which is too narrow in such crystals, and leave out excitons, which lower a real edge and so take back much of that error, or reverse it. In our two tests, that gap lay 0.3 and 0.4 eV above the measured edge of absorption.", "Coordinates of k are in the reciprocal axes of the conventional cell.", "The remaining notes are on the crystal's structure and ground state.", "In a crystal of molecules, the gap in r²SCAN+rVV10 was typically 35 to 45% narrower than by G₀W₀ in our tests."], "values": {"refractive_index_at_long_wavelengths": 1.61, "electronic_permittivity": 2.59, "refractive_index_at_589_nm": 1.63, "refractive_index_at_589_nm_by_polarisation": {"at 50° from a": 1.52, "at 22° from c": 1.67, "along b": 1.69}, "birefringence_at_long_wavelengths": 0.16, "birefringence_at_589_nm": 0.172, "abbe_number": 56, "onset_of_direct_absorption_at_1_per_μm_eV": 5.68, "onset_above_band_gap_eV": 0.04, "onset_of_direct_absorption_at_10_per_μm_eV": 6.92, "direct_absorption_at_589_nm_per_μm": 0, "efficiency_of_an_ideal_solar_cell_0.5_μm_thick_by_direct_absorption_percent": 0.0}, "structure": {"cell": {"a": 6.938, "b": 9.831, "c": 8.209, "beta": 117.59}, "sites": [["C", "4e", 0.145, 0.1177, 0.0353], ["C", "4e", 0.219, 0.5115, 0.6486], ["C", "4e", 0.3307, 0.1853, 0.018], ["H", "4e", 0.0311, 0.0224, 0.7807], ["H", "4e", 0.0889, 0.6742, 0.7236], ["H", "4e", 0.071, 0.188, 0.0932], ["H", "4e", 0.2924, 0.5823, 0.591], ["H", "4e", 0.2723, 0.2271, 0.4269], ["H", "4e", 0.3367, 0.4881, 0.7901], ["H", "4e", 0.4088, 0.1143, 0.9648], ["H", "4e", 0.45, 0.2228, 0.1518], ["O", "4e", 0.1373, 0.6349, 0.2336], ["O", "4e", 0.2358, 0.0333, 0.618], ["O", "4e", 0.2614, 0.674, 0.0386], ["N", "4e", 0.0328, 0.5837, 0.6528], ["N", "4e", 0.2119, 0.5911, 0.1279]], "relaxed_in": "r²SCAN+rVV10", "starting_structure": "a measured one from the Crystallography Open Database"}, "ground_state": {"method": "r²SCAN+rVV10", "program": "dft", "energy_above_hull_meV_per_atom": 377, "magnetic_order": "none"}, "notes_on_the_results": {"notes": ["Every transition is moved up by 1.51 eV, which makes the least direct gap 5.64 eV, as in HSE06. That is also its band gap, to within 0.02 eV.", "The transition across r²SCAN+rVV10's least direct gap, at a point near k = (0.5, 0.29, 0), is weak: its Kane energy 2|p|²/m is 0.01 eV, as a mean over polarisations. That is summed over the 2 transitions within about 0.03 eV of the lowest. The first transition at that point whose mean Kane energy is 1 eV or more lies 1.29 eV higher.", "Some polarisation reaches 1 per μm at 5.65 eV, and at 5.76 eV all of them do, a spread of 0.11 eV. The first polarisation lies along b and the last at 45° from c, 90° apart.", "Up to 13 eV, the mean ε₂, smoothed by 0.1 eV, has peaks of 5.8 at 7.1 eV and 1.1 at 10.2 eV.", "The remaining notes are on the crystal's structure and ground state.", "Its volume ends 6% smaller than in the measured structure from which it began. The calculation leaves out thermal and zero-point expansion."]}, "run_times": {"this_property": ["HSE06 single point with band energies (64 atoms, 12 k-points, bands at 10 k-points): 64 s on 16 vCPUs (Intel Xeon).", "r²SCAN+rVV10 single point with independent-particle optics (64 atoms, 40 k-points, 231 bands, k·p interpolation between the k-points): 56 s on 16 vCPUs (Intel Xeon).", "r²SCAN+rVV10 single point with independent-particle optics (64 atoms, 40 k-points, 1 k-point for the optics, 90 empty bands): 44 s on 16 vCPUs (Intel Xeon).", "Together these used 44 vCPU-minutes."]}}